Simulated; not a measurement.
{"formula": "CuSbOS", "space_group": "P4/nmm", "property": "orbital make-up of the electronic states", "method": {"name": "r²SCAN, with Löwdin's projections of the states", "program": "our DFT code", "known_error": "In our tests on 61 crystals, our DFT code and VASP agreed within 0.05 eV on a centre and 1 point on a share nine times in ten, but another choice of orbitals often changes a share by 10 to 60% of itself, and typically moves a centre by 0.1 eV, or by 0.3 for an early metal's d and 0.7 for a metal's p."}, "notes": ["Our DFT code projects the states on free atoms' orbitals, made orthogonal by Löwdin's method, and our own script averages over energy, so counts and shares are approximate.", "A shell's centre is the mean energy of the middle 80% of its filled states, over all its element's atoms, and its marks are the means around their 10% and 90% points. Its count includes its share of the bonds, so a formally empty shell has one too.", "What a shell has below the lowest energy that is counted, as in the 2s bands of N, O and F, is left out, so its count can be short.", "Energies are from the valence-band top, and states are counted down to −12 eV, or −17 for Sb 5s. A shell may have gaps between its marks, so its centre is a mean and needn't be a level. Weight in a distant band can pull a mark far out, and the centre too.", "The shares of the highest filled and the lowest empty state are means over any states that are degenerate with them. Those within 0.3 eV can differ, since a flatter band nearby can outweigh that state.", "The rest of the states lies in shells that aren't named, such as most elements' outer s, or in no orbital, as between the atoms. Most metals' empty p shells aren't projected on, so their neighbours' counts and shares take in part of that weight.", "These states are calculated without spin–orbit coupling, which would split Sb 5p.", "The remaining notes are on the crystal's structure and ground state.", "r²SCAN puts Cu's and Ag's filled d levels too high, so such a compound's gap is typically 0.6 to 1.1 eV too narrow, and can close."], "structure": {"origin_choice": 2, "cell": {"a": 3.757, "c": 8.593}, "sites": [["Cu", "2a", 0.75, 0.25, 0], ["Sb", "2c", 0.25, 0.25, 0.3569], ["O", "2b", 0.75, 0.25, 0.5], ["S", "2c", 0.25, 0.25, 0.8286]], "relaxed_in": "r²SCAN", "starting_structure": "a calculated one from the Open Quantum Materials Database"}, "values": {"filled_shells": {"Cu 3d": {"electrons_per_atom": 9.8, "centre_eV": -2.27, "lower_mark_eV": -4.1, "upper_mark_eV": -0.9}, "Sb 5s": {"electrons_per_atom": 1.8, "centre_eV": -8.5, "lower_mark_eV": -11.4, "upper_mark_eV": -2.5}, "Sb 5p": {"electrons_per_atom": 1.6, "centre_eV": -5.79, "lower_mark_eV": -7.9, "upper_mark_eV": -1.9}, "O 2p": {"electrons_per_atom": 4.9, "centre_eV": -5.89, "lower_mark_eV": -9.6, "upper_mark_eV": -3.3}, "S 3p": {"electrons_per_atom": 4.9, "centre_eV": -3.93, "lower_mark_eV": -6.6, "upper_mark_eV": -0.8}}, "shares_within_0.3_eV_of_the_valence_band_top_percent": {"S 3p": 45, "Cu 3d": 41, "Sb 5s": 5, "O 2p": 3, "Sb 5p": 3, "the rest": 3}, "shares_within_0.3_eV_of_the_conduction_band_bottom_percent": {"Sb 5p": 60, "S 3p": 6, "Sb 5s": 5, "O 2p": 4, "Cu 3d": 3, "the rest": 22}, "shares_of_the_highest_filled_state_percent": {"S 3p": 50, "Cu 3d": 39, "Sb 5s": 4, "O 2p": 3, "Sb 5p": 1, "the rest": 2}, "shares_of_the_lowest_empty_state_percent": {"Sb 5p": 59, "Sb 5s": 11, "O 2p": 7, "S 3p": 1, "the rest": 22}}, "ground_state": {"method": "r²SCAN", "program": "our DFT code", "energy_above_hull_meV_per_atom": 116, "magnetic_order": "none"}, "run_times": {"this_property": ["Our DFT code, r²SCAN single point with density of states (8 atoms, 256 k-points, 1,575-point k-mesh for the density of states): 9 s on 16 vCPUs (AMD EPYC)."]}}